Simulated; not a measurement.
{"formula": "Ba4Ga5", "space_group": "P6_3/mmc", "property": "optical response and colour of a metal", "method": {"name": "r²SCAN", "program": "dft", "known_error": "In our tests on 21 metals, its reflectance near 633 nm missed the measured one by 4 percentage points in the median, but by 19 to 28 in copper, TiN and AuAl₂, and in an earlier test by 38 in VN."}, "notes": ["The spectrum is that of independent particles, without local fields or spin–orbit coupling. The free electrons' damping isn't calculated, but taken as 0.1 eV. The transitions between bands are smeared by 0.1 eV, and their lifetimes, which would smooth peaks and dips, are left out.", "A reflectance is a flat surface's at normal incidence, and the colour is that of its mirror reflection in daylight. They and ε are means over polarisations. The film is free-standing and has that mean ε, and the sunlight is AM1.5G. The sphere is far smaller than the wavelength, and a value for a range is a mean over photon energy. The dip is the lowest clear local minimum from 390 to 750 nm, and its place is only rough.", "The lowest plasmon is taken as the first energy at which ε₁ rises through zero with an ε₂ under 2, or under 5 if that zero is sharp. The strongest peak of energy loss can lie far higher. Over 8 eV ε₁ often grazes zero, so the plasmon can be many eV wide, and another zero could have counted. Its energy hasn't been tested against measurement."], "caution": "The crystal's structure or ground state is in some doubt; see the notes after the results.", "values": {"unscreened_plasma_energy_of_free_electrons_eV": 2.34, "polarisation_of_plasmon_and_onset": "none, as they are those of the mean ε", "lowest_plasmon_eV": 10.12, "interband_onset_eV": null, "reflectance_percent": {"450 nm": 49, "550 nm": 54, "633 nm": 56, "650 nm": 56}, "permittivity_at_633_nm": {"ε1": -0.07, "ε2": 23}, "dip_in_reflectance": {"wavelength_nm": 480, "reflectance_percent": 47}, "interband_ε2": {"0.5 eV": 38, "0.75 eV": 33, "1 eV": 23, "1.25 eV": 25, "1.5 eV": 24, "2 eV": 23, "3 eV": 14, "5 eV": 4.6}, "plasmonic_quality_−ε1/ε2_at_633_nm": 0.0, "colour_CIELAB": {"L*": 78, "a*": 2, "b*": 5, "C*": 5}, "sunlight_absorbed_by_an_opaque_piece_percent": 46, "daylight_through_a_10_nm_film_percent": 25, "width_of_hyperbolic_range_eV": 0.0, "absorption_of_a_small_sphere_in_water_um2_per_um3": {"400 to 700 nm": 16, "700 to 1350 nm": 4.9}, "mean_interband_ε2_from_800_to_2500_nm": 28}, "structure": {"cell": {"a": 6.012, "c": 17.541}, "sites": [["Ba", "4e", 0, 0, 0.1457], ["Ba", "4f", "1/3", "2/3", 0.0707], ["Ga", "4f", "1/3", "2/3", 0.6409], ["Ga", "6h", 0.4868, 0.9736, 0.25]], "relaxed_in": "r²SCAN", "starting_structure": "a guess, made by putting other elements into another crystal's structure, and relaxing or resizing it with learned potentials"}, "ground_state": {"method": "r²SCAN", "program": "dft", "energy_above_hull_meV_per_atom": 41, "magnetic_order": "none", "kind_of_order_is_decided_in_this_method": false}, "notes_on_the_results": {"notes": ["The free electrons' plasma energy is 2.34 eV (2.4 across c and 2.3 along c). The mean ε₁ first rises through zero at 0.32 eV, but with an ε₂ of 46 that is too damped to count as a plasmon. The lowest zero that is sharp, or has little loss, is the plasmon at 10.12 eV.", "Up to 8 eV, the mean ε₂ of the transitions between bands has a local peak of 37 at 0.5 eV. It is already over 1 at 0.3 eV, the lowest energy that is looked at, so no onset is given. A clear window, in which it stays under 1 just above the plasmon, is looked for only where the plasmon lies under 5 eV.", "At 633 nm, by axis, ε is −1.1 + 24i across c and 1.9 + 22i along c. Depending on the polarisation, it reflects 58% across c and 54% along c, a contrast of 4 points.", "The absorption of a small sphere of it in water has no strong, clear peak between 0.5 and 5 eV, but rises to 121 μm² per μm³ by 5 eV. The sphere's plasmon needs ε₁ near −3.5 and a small ε₂.", "From 2.51 eV to 3.08 eV, ε₁ is negative for one polarisation and positive for another, and that is the widest of several such stretches. But to count as hyperbolic it has to be larger in size than ε₂ in both, and no such range is 0.05 eV wide. Within that stretch it comes nearest at 2.84 eV, where ε is −2.4 + 17i across c and 1.2 + 12i along c.", "The remaining notes are on the crystal's structure and ground state.", "The magnetic order is undecided, since the lowest states are too close to rank with confidence."]}, "run_times": {"this_property": ["r²SCAN single point with independent-particle optics (18 atoms, 147 k-points, 294 bands, k·p interpolation between the k-points): 3.5 min on 4 vCPUs (AMD EPYC)."]}}